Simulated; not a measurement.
{"formula": "IrSF", "space_group": "P3m1", "property": "Seebeck coefficient against doping and temperature", "of": {"carriers": "electrons"}, "method": {"name": "Boltzmann equation at a constant relaxation time, on HSE06's bands with spin–orbit coupling, as our own script fitted them to its levels and r²SCAN's", "program": "The DFT code and BoltzTraP2 26.3.1", "known_error": "In our only tests with gaps over 1 eV in r²SCAN, on three oxides and TiCoSb, whose gaps reach 2.2 eV, it fell short of all 14 measured coefficients, typically by a third."}, "notes": ["Each mass is that of one parabolic band with as many electrons and the same conductivity or Seebeck coefficient.", "The values without an axis are for grains of all orientations side by side.", "While one sign of carrier conducts, the coefficient depends on how the relaxation time changes with energy, and not on its length. The second set of values has scattering in proportion to the density of states, which in doped crystals missed measurements by more, nearly always falling short, and sometimes had the wrong sign.", "Doping only moves the Fermi level in the static crystal's bands, which is crude at 10²¹ per cm³. Phonon drag and polarons are left out, and whether the crystal can be so doped or so heated isn't calculated.", "The remaining notes are on the crystal's structure and ground state.", "In our tests on compounds of Rh, Ir, Pd, Pt or Au with oxygen or a halogen, the gap in r²SCAN+rVV10 was typically 30 to 50% narrower than HSE06's, which may itself be too wide.", "With spin–orbit coupling a gap in r²SCAN+rVV10 is usually too narrow, so it needn't be nearer the real one than the gap without."], "caution": "Some of these results are doubtful; see the notes after them.", "values": {"net_doping_per_cm3": [1e+18, 1e+19, 1e+20, 1e+21], "seebeck_coefficient_microvolt_per_K": {"300 K": [-625, -428, -241, -106], "600 K": [-741, -543, -347, -166], "900 K": [-790, -591, -394, -201]}, "seebeck_coefficient_with_scattering_by_density_of_states_microvolt_per_K": {"300 K": [-557, -360, -169, -55], "600 K": [-659, -461, -268, -113], "900 K": [-723, -525, -329, -153]}, "seebeck_coefficient_by_axis_microvolt_per_K": {"a": {"300 K": [-643, -446, -257, -113], "600 K": [-754, -556, -360, -173], "900 K": [-799, -601, -403, -208]}, "c": {"300 K": [-604, -406, -220, -94], "600 K": [-718, -520, -326, -152], "900 K": [-771, -573, -376, -187]}}, "conductivity_over_relaxation_time_1e18_per_ohm_m_s": {"300 K": [0.015, 0.15, 1.6, 18], "600 K": [0.017, 0.17, 1.7, 17], "900 K": [0.016, 0.16, 1.6, 16]}, "conductivity_over_relaxation_time_by_axis_1e18_per_ohm_m_s": {"a": {"300 K": [0.012, 0.13, 1.3, 17], "600 K": [0.015, 0.15, 1.6, 17], "900 K": [0.016, 0.16, 1.6, 16]}, "c": {"300 K": [0.021, 0.21, 2.1, 19], "600 K": [0.019, 0.19, 1.9, 17], "900 K": [0.017, 0.17, 1.7, 16]}}, "undoped_seebeck_coefficient_microvolt_per_K": {"900 K": 38}, "undoped_seebeck_coefficient_with_scattering_by_density_of_states_microvolt_per_K": {"900 K": 637}, "undoped_seebeck_coefficient_by_axis_microvolt_per_K": {"a": {"900 K": -204}, "c": {"900 K": 319}}, "undoped_conductivity_over_relaxation_time_1e18_per_ohm_m_s": {"900 K": 7.2e-05}, "undoped_conductivity_over_relaxation_time_by_axis_1e18_per_ohm_m_s": {"a": {"900 K": 5.8e-05}, "c": {"900 K": 0.0001}}, "undoped_carriers_of_each_sign_per_cm3": {"900 K": 2100000000000000.0}, "fermi_level_above_the_conduction_band_bottom_eV": {"300 K": [-0.12, -0.06, 0.01, 0.13], "600 K": [-0.3, -0.18, -0.05, 0.1], "900 K": [-0.5, -0.32, -0.14, 0.06]}, "conductivity_mass_in_electron_masses": {"300 K": [1.8, 1.8, 1.8, 1.6], "600 K": [1.7, 1.7, 1.7, 1.7], "900 K": [1.7, 1.7, 1.7, 1.8]}, "seebeck_mass_in_electron_masses": {"300 K": [2.8, 2.8, 2.9, 3.9], "600 K": [3.4, 3.4, 3.4, 3.5], "900 K": [3.3, 3.3, 3.3, 3.2]}, "highest_power_factor_over_relaxation_time_1e10_W_per_m_K2_s": {"300 K": 20, "600 K": 47, "900 K": 64}, "doping_at_that_power_factor_per_cm3": {"300 K": 1e+21, "600 K": 1e+21, "900 K": 1e+21}, "seebeck_coefficient_at_that_power_factor_microvolt_per_K": {"300 K": -106, "600 K": -166, "900 K": -201}, "gap_of_these_bands_eV": 1.9}, "structure": {"cell": {"a": 3.35, "c": 4.697}, "sites": [["Ir", "1a", 0, 0, 0], ["S", "1b", "1/3", "2/3", 0.241], ["F", "1c", "2/3", "1/3", 0.7481]], "relaxed_in": "r²SCAN+rVV10", "starting_structure": "a calculated one from the Alexandria database"}, "ground_state": {"method": "r²SCAN+rVV10", "program": "dft", "energy_above_hull_meV_per_atom": 23, "magnetic_order": "none"}, "notes_on_the_results": {"notes": ["The bands are r²SCAN's, corrected by a fit to HSE06's own levels at 72 k-points. Near the edges the fit misses a point that is left out of it by about 6 meV, on average.", "The bands have a gap of 1.90 eV, against a gap of 1.19 eV in r²SCAN with spin–orbit coupling.", "Within 0.3 eV of their bottom, the conduction bands have minima at K (2 valleys, in one spin–orbit branch) and at a point near k = (0, 0.37, 0.32) (6 valleys, in one spin–orbit branch, 0.08 eV higher). Here k is in the reciprocal axes of the conventional cell. Valleys with a barrier of under 15 meV between them count as one. Where the coupling parts the spins, a valley that is named for a point may lie beside it. Where two bands cross, the interpolation can make the crossing look like a valley.", "The sums count the calculated bands' states within 1.2 eV of the band edges, with BoltzTraP2's limit on the Fermi function's argument (fd._FD_XMAX) set to 60. For the second set, our script finds the mean squared velocity at each energy in bins of 0.005 meV, on up to eight randomly shifted k-meshes.", "BoltzTraP2 interpolated the bands from 360 k-points that symmetry leaves distinct, and misses further points near the edges by about 2 meV. As a check, the sums were repeated with those further points in the interpolation, with other random shifts. That changes the given tables of Seebeck coefficients and conductivities by 3% or less, with a coefficient's size taken as at least 86 μV/K and at most 500.", "The undoped values hang on the gap, and the coefficient above all on the assumption that electrons and holes have the same relaxation time. At 900 K they hold only for a perfect crystal, since a real one's defects can outnumber so few carriers. At 300 and 600 K so few carriers cross the gap that they aren't given.", "The highest power factor is sought among the dopings of 10¹⁷ to 10²¹ per cm³ that give the coefficient the carriers' own sign, and leave the Fermi level within 0.5 eV of the gap. At 300, 600 and 900 K it is still rising at one of those limits."]}, "run_times": {"this_property": ["r²SCAN single point, 2 runs (3 atoms): 5 s (240 k-points) and 7 s (972 k-points) on 4 vCPUs (AMD EPYC).", "r²SCAN single point with band energies, 2 runs (3 atoms, 240 k-points): 4 s (bands at 17 k-points) and 5 s (bands at 132 k-points) on 4 vCPUs (AMD EPYC).", "r²SCAN+SOC single point with band energies, 5 runs (3 atoms, 240 k-points): from 7 s (bands at 5 k-points) to 14 s (bands at 101 k-points) on 4 vCPUs (Intel Xeon), summing to 47 s.", "r²SCAN+SOC single point with band energies (3 atoms, 240 k-points, bands at 296 k-points): 7 s on 16 vCPUs (Intel Xeon).", "Gaussian-process model of a hybrid's correction to the bands, 3 runs: 1 to 2 s each on 4 vCPUs (Intel Xeon), summing to 5 s.", "HSE06+SOC single point with band energies, 2 runs (3 atoms, 144 k-points, light settings): 36 s (bands at 20 k-points) and 58 s (bands at 28 k-points) on 16 vCPUs (Intel Xeon).", "BoltzTraP2, band interpolation and Boltzmann transport, 2 runs (3 atoms, 6 bands): 23 s (360 irreducible k-points) and 23 s (400 irreducible k-points) on 4 vCPUs (Intel Xeon).", "BoltzTraP2, band interpolation and search for valleys (3 atoms, 6 bands, 360 irreducible k-points): 6 s on 4 vCPUs (Intel Xeon).", "Together these used 35 vCPU-minutes."]}}